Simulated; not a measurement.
{"formula": "BiCuRuO5", "space_group": "C2/c", "property": "relaxed structure and formation energy", "method": {"name": "r²SCAN", "program": "dft", "known_error": "On oxides and halides in our tests, it missed measured formation enthalpies by 0.07 eV per atom and volumes by 1% on average. Its competing phases and elements may have used any of our builds. Put on one zero, their energies agreed within 0.13 meV per atom in nine of ten, but about one magnetic run in fifty ended in another state."}, "notes": ["DFT took every step of the relaxation. No distortion of lower symmetry was looked for, except any that an order of spins or orbitals brings, so the crystal may be unstable against one.", "The values with spin–orbit coupling rest on a further run, with no atom moved. All the others leave it out. In our tests on four compounds of Pb, formation energies lay 0.12 eV per atom below measured enthalpies on average without the coupling, and 0.03 below with it.", "The hull is built from a list of measured and predicted phases of these elements, in the same method. Most of those were relaxed by a learned potential and then loosely by DFT, which in a few left the potential's cell as it was.", "In our tests the cohesive energies of 22 transition metals missed by 0.4 eV per atom on average, and a compound carries its elements' errors in proportion.", "Without spin–orbit coupling, which lowers free atoms of Tl, Pb, Bi and Po, the cohesive energy is too high.", "A label such as O1 counts that element's sites, in the structure's order.", "Our list of phases has no other structure of this formula, so none was compared.", "r²SCAN binds monovalent Cu in oxides too weakly against divalent Cu and the metal, by about 0.1 eV for each Cu atom in our test against measurement. So it makes Cu₂O unstable against CuO and Cu, though the real one is stable.", "r²SCAN puts Cu's and Ag's filled d levels too high, so such a compound's gap is typically 0.8 to 1.5 eV too narrow, and can close."], "caution": "Some of these results are doubtful; see the notes after them.", "values": {"formation_energy_eV_per_atom": -0.984, "energy_above_hull_meV_per_atom": 103, "cohesive_energy_eV_per_atom": 4.32, "band_gap_eV": 0.0, "states_at_fermi_level_per_eV_per_atom": 0.06, "unenhanced_sommerfeld_coefficient_mJ_per_K2_per_mol_of_atoms": 0.15, "density_g_per_cm3": 7.2, "volume_Å3_per_atom": 13.07, "magnetic_order": "none", "formation_energy_with_spin_orbit_eV_per_atom": -0.931, "band_gap_with_spin_orbit_eV": 0.0, "states_at_fermi_level_with_spin_orbit_per_eV_per_atom": 0.06, "dimensions_of_bonding": 3, "is_polar": false, "nearest_neighbours_Å": {"Ru–O": 1.8, "Cu–O": 1.9, "Bi–O": 2.16}, "neighbours": {"Bi": "7 O at 2.16 to 2.66 Å", "Cu": "4 O (2 at 1.90 and 2 at 1.94 Å) [CuO₄ tetrahedron, angles 92 to 120°]", "Ru": "6 O (2 at 1.80, 2 at 1.97 and 2 at 2.04 Å) [RuO₆ octahedron, uneven bonds, angles 79 to 101°]", "O1": "2 Ru at 1.97 Å and 1 Bi at 2.16 Å", "O2": "1 Ru at 1.80 Å, 1 Cu at 1.90 Å (Ru–O–Cu 144°) and 1 Bi at 2.66 Å", "O3": "1 Cu at 1.94 Å, 1 Ru at 2.04 Å (Cu–O–Ru 120°) and 2 Bi at 2.40 and 2.42 Å"}, "shortest_distances_of_other_pairs_Å": {"Bi–Ru": 3.39, "Cu–Ru": 3.44, "Bi–Cu": 3.59, "Ru–Ru": 3.69, "Bi–Bi": 3.79, "Cu–Cu": 3.82}, "lowest_mixture_of_other_formulas": [{"formula": "BiRuO4", "space_group": "P2_1/c", "share_of_atoms": 0.75, "formation_energy_eV_per_atom": -1.193, "structure_is_from": "Alexandria"}, {"formula": "CuO", "space_group": "C2/c", "share_of_atoms": 0.25, "formation_energy_eV_per_atom": -0.771, "structure_is_from": "the Materials Project"}], "energy_above_that_mixture_meV_per_atom": 103, "lower_form_from_a_second_start": {"space_group": "Cm", "cell": {"a": 10.909, "b": 5.285, "c": 7.2, "beta": 111.13}, "sites": [["Bi", "2a", 0, 0, 0], ["Bi", "2a", 0.3588, 0, 0.5708], ["Cu", "2a", 0.0409, 0, 0.466], ["Cu", "2a", 0.3159, 0, 0.1042], ["Ru", "2a", 0.6769, 0, 0.2918], ["Ru", "2a", 0.679, 0, 0.7928], ["O", "2a", 0.61, 0, 0.9993], ["O", "2a", 0.7457, 0, 0.5716], ["O", "4b", 0.0401, 0.2531, 0.6572], ["O", "4b", 0.046, 0.242, 0.2702], ["O", "4b", 0.3046, 0.2393, 0.2979], ["O", "4b", 0.3184, 0.254, 0.9146]]}}, "structure": {"cell": {"a": 6.905, "b": 9.343, "c": 7.305, "beta": 117.41}, "sites": [["Bi", "4e", 0, 0.0546, 0.25], ["Cu", "4e", 0, 0.4393, 0.25], ["Ru", "4c", 0.25, 0.25, 0], ["O", "4e", 0, 0.8238, 0.25], ["O", "8f", 0.0623, 0.2982, 0.0973], ["O", "8f", 0.2332, 0.0435, 0.0838]], "relaxed_in": "r²SCAN", "before_relaxation": {"source": "a calculated one from the Alexandria database", "space_group": "C2/c", "cell": {"a": 7.005, "b": 9.394, "c": 7.392, "beta": 117.45}, "sites": [["Bi", "4e", 0, 0.0571, 0.25], ["Cu", "4e", 0, 0.4371, 0.25], ["Ru", "4c", 0.25, 0.25, 0], ["O", "4e", 0, 0.8213, 0.25], ["O", "8f", 0.0636, 0.2917, 0.1039], ["O", "8f", 0.2354, 0.0415, 0.0818]]}}, "notes_on_the_results": {"notes": ["The states at the Fermi level are averaged over about 0.1 eV. Its bands overlap so little that this average may be what gives it most of them, so they and the Sommerfeld coefficient are only rough.", "Through its 7 O, Bi shares edges with 2 Bi, 1 Cu and 4 Ru, and corners with 4 Cu. Through its 4 O, Cu shares an edge with 1 Bi, and corners with 4 Bi and 4 Ru. Through its 6 O, Ru shares edges with 4 Bi, and corners with 4 Cu and 2 Ru (Ru–O–Ru 139°).", "Started from a learned potential's guess instead, DFT relaxes the crystal into another form, with space group Cm and 12.10 Å³ per atom, which is 84 meV per atom lower, and which the energy above the hull doesn't count. That form is ferrimagnetic, with moments of up to 1.34 μB within atomic spheres.", "Neighbours in that form: Bi1 and Bi2 have 8 O (4 at 2.23 to 2.26 and 4 at 2.90 to 2.99 Å) [1 more O at 3.31 to 3.32 Å]. Cu1 has 4 O at 1.92 Å [CuO₄ square, angles 84 to 94°]. Cu2 has 6 O (4 at 1.92 and 2 at 2.73 Å) [CuO₄ square, angles 82 to 94°]. Ru1 and Ru2 have 6 O at 1.88 to 1.97 Å [RuO₆ octahedron, angles 83 to 97°]. O1 and O2 have 2 Ru at 1.88 to 1.97 Å (138° apart) and 2 Bi at 2.90 to 2.92 Å. O3 and O6 have 1 Cu at 1.92 Å, 1 Ru at 1.95 to 1.97 Å (Cu–O–Ru 125 to 128°) and 2 Bi (1 at 2.26 and 1 at 2.97 to 2.99 Å). O4 has 2 Cu at 1.92 and 2.73 Å, 1 Ru at 1.94 Å and 1 Bi at 2.23 Å. O5 has 1 Cu at 1.92 Å, 1 Ru at 1.95 Å (Cu–O–Ru 133°) and 1 Bi at 2.23 Å. The shortest Bi–Cu distance is 3.22 Å, Bi–Ru 3.27 Å, Cu–Ru 3.44 Å, Ru–Ru 3.60 Å, Cu–Cu 3.90 Å and Bi–Bi 3.93 Å.", "The other values and the later notes are of the crystal, and not of that form.", "The formation energy is relative to rhombohedral Bi, fcc Cu, hcp Ru and O₂ molecules.", "No lower state came from starting with parallel or opposed spins.", "Any gap is under 0.05 eV, as the valence and conduction bands touch or nearly do. They are at most 0.03 eV apart.", "With spin–orbit coupling any gap is at most 0.04 eV."]}, "run_times": {"relaxation_and_ground_state": ["The learned potential PET-MAD, first guess at the structure, which DFT may not use (16 atoms): 19 s on 4 vCPUs (AMD EPYC).", "r²SCAN single point, 5 runs (16 atoms): from 15 s (150 k-points, light settings) to 33 s (45 k-points, spin-polarised) on 4 vCPUs (AMD EPYC), summing to 1.9 min.", "r²SCAN single point, 42 runs: from 8 s (16 atoms, 180 k-points, light settings) to 49 s (32 atoms, 90 k-points, spin-polarised, light settings) on 16 vCPUs (AMD EPYC), summing to 17 min.", "r²SCAN relaxation, 16 runs: from 13 s (16 atoms, 175 k-points, 3 steps) to 3.9 min (16 atoms, 192 k-points, spin-polarised, 16 steps) on 16 vCPUs (AMD EPYC), summing to 20 min.", "r²SCAN single point, 2 runs (16 atoms, spin-polarised): 34 s (60 k-points) and 45 s (180 k-points, light settings) on 16 vCPUs (AMD EPYC).", "r²SCAN single point with band energies, 2 runs (16 atoms, 240 k-points): 18 s (bands at 38 k-points) and 28 s (bands at 348 k-points) on 16 vCPUs (AMD EPYC).", "r²SCAN single point with density of states (16 atoms, 100 k-points, 800-point k-mesh for the density of states): 20 s on 16 vCPUs (AMD EPYC).", "r²SCAN+SOC single point with density of states (16 atoms, 100 k-points, 800-point k-mesh for the density of states): 4.1 min on 16 vCPUs (AMD EPYC).", "r²SCAN+SOC single point with band energies (16 atoms, 100 k-points, bands at 13 k-points): 21 s on 16 vCPUs (AMD EPYC).", "Together these used 12 vCPU-hours."]}}